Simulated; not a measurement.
{"formula": "CsK2P2", "space_group": "C2/m", "property": "band gap", "method": {"name": "HSE06, without phonons or spin–orbit coupling", "program": "dft", "known_error": "We have no test on such magnets, and in our tests on 44 magnetic insulators of 3d metals HSE06 missed the measured gap by 0.7 eV on average."}, "notes": ["Coordinates of k are in the reciprocal axes of the conventional cell."], "caution": "The crystal's structure or ground state is in some doubt; see the notes after the results.", "structure": {"cell": {"a": 18.386, "b": 7.062, "c": 9.602, "beta": 99.63}, "sites": [["Cs", "4i", 0.1334, 0, 0.3892], ["Cs", "4i", 0.3671, 0, 0.1093], ["K", "4i", 0.0687, 0, 0.7167], ["K", "4i", 0.1734, 0, 0.0318], ["K", "4i", 0.3266, 0, 0.4692], ["K", "4i", 0.4305, 0, 0.7813], ["P", "4g", 0, 0.1526, 0], ["P", "4h", 0, 0.3472, 0.5], ["P", "8j", 0.2493, 0.1526, 0.7496]], "relaxed_in": "r²SCAN+rVV10", "starting_structure": "a calculated one from the Alexandria database"}, "values": {"band_gap_eV": 0.18, "gap_type": "direct", "valence_top_at": "zone-boundary point k = (1, 0, 0)", "conduction_bottom_at": "zone-boundary point k = (1, 0, 0)", "least_direct_gap_eV": 0.18, "sizes_of_the_largest_moments_within_atomic_spheres_μB": {"P": 0.14}}, "ground_state": {"method": "r²SCAN+rVV10", "program": "dft", "energy_above_hull_meV_per_atom": 33, "band_gap_eV": 0.0, "magnetic_order": "ferrimagnetic", "kind_of_order_is_decided_in_this_method": false}, "notes_on_the_results": {"notes": ["Both edges belong to the minority spin.", "The remaining notes are on the crystal's structure and ground state.", "The crystal's relaxation began in space group C2/c with 10 atoms in the primitive cell, and didn't keep that symmetry.", "The magnetic order is undecided, since a rougher run with opposed spins, which are slight within the atomic spheres, ended near or below parallel spins and wasn't followed up. DFT often gives a metal weak moments that the real one lacks, so this one's may not be real."]}, "run_times": {"this_property": ["HSE06 single point with band energies, 2 runs (20 atoms, 16 k-points, spin-polarised): 1.7 min (bands at 7 k-points) and 2.0 min (bands at 16 k-points) on 32 vCPUs (Intel Xeon)."]}}